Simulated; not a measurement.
{"formula": "ScAlO3", "space_group": "P2_1/m", "property": "band gap", "method": {"name": "HSE06, without phonons or spin–orbit coupling, but for the values that name the coupling", "program": "dft"}, "notes": ["HSE06's band edges were sought on its k-mesh, at points where the ground state's bands lie at or near their edges, and where its own levels pointed to a narrower gap. So a place that symmetry doesn't fix is usually taken from those bands, and is only rough.", "Coordinates of k are in the reciprocal axes of the conventional cell."], "values": {"band_gap_eV": 6.78, "gap_type": "indirect", "valence_top_at": "near k = (0, 0.32, 0.5)", "conduction_bottom_at": "Γ", "least_direct_gap_eV": 6.97, "least_direct_gap_at": "zone-boundary point k = (0.5, 0, −0.5)", "band_gap_with_spin_orbit_eV": 6.78}, "structure": {"cell": {"a": 5.157, "b": 3.236, "c": 7.434, "beta": 107.38}, "sites": [["Sc", "2e", 0.0477, 0.25, 0.3257], ["Al", "2e", 0.475, 0.25, 0.8347], ["O", "2e", 0.1943, 0.25, 0.6122], ["O", "2e", 0.6507, 0.25, 0.1063], ["O", "2e", 0.7651, 0.25, 0.7575]], "relaxed_in": "r²SCAN", "starting_structure": "a calculated one from the Alexandria database"}, "ground_state": {"method": "r²SCAN", "program": "dft", "energy_above_hull_meV_per_atom": 31, "band_gap_eV": 5.43, "magnetic_order": "none"}, "notes_on_the_results": {"notes": ["Spin–orbit coupling doesn't change the gap in r²SCAN on this structure, and so is taken not to change HSE06's.", "The remaining notes are on the crystal's structure and ground state.", "Another structure of this formula, a measured one (COD 1544886) in space group Pnma, lies 17 meV per atom below the crystal."], "on_the_method": {"known_error": "In our tests on 19 crystals other than halides to which it gave over 6 eV, HSE06 missed the measured gap, mostly an edge of absorption, by 0.65 eV on average, and was usually too narrow."}}, "run_times": {"this_property": ["HSE06 single point with band energies (10 atoms, 50 k-points, bands at 7 k-points): 10 s on 16 vCPUs (AMD EPYC).", "r²SCAN+SOC single point with band energies (10 atoms, 80 k-points, with a search for the band edges over many further k-points): 7 s on 16 vCPUs (AMD EPYC).", "Together these used 4.5 vCPU-minutes.", "Of these, the runs added for a study of the band edges with spin–orbit coupling (methods run: r²SCAN+SOC) used 1.9 vCPU-minutes.", "A calculation may also rest on runs that weren't added for it."]}}